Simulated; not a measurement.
{"formula": "HfCu6Al6", "space_group": "Immm", "property": "electric field gradients and quadrupole couplings", "method": {"name": "r²SCAN", "program": "dft", "known_error": "In our tests on 74 crystals, 83 quadrupole couplings of various elements lay typically 10% from the measured ones, and within 25% four times in five, though small ones can be far off."}, "notes": ["The gradients are for atoms at rest. Vzz is the tensor's principal value of largest size. A coupling is the size of eQVzz/h, for the isotope's tabulated quadrupole moment Q (Stone, IAEA, INDC(NDS)-0833, 2021). A site's number counts its element's sites in the structure's order.", "Spin–orbit coupling is left out, which can move the gradients at and beside Hf. In our tests it moved some heavy elements' by next to nothing, and Bi's in Bi₂Se₃ by over half."], "caution": "Some of these results are doubtful; see the notes after them.", "values": {"sites": {"Hf": {"Vzz_1e21_V_per_m2": -3.58, "asymmetry": 0.19, "isotope": "177Hf", "quadrupole_coupling_size_MHz": 292, "highest_NQR_line_MHz": 62.3}, "Cu1": {"Vzz_1e21_V_per_m2": 3.37, "asymmetry": 0.72, "Vzz_axis": "along b", "isotope": "63Cu", "quadrupole_coupling_size_MHz": 17.9, "highest_NQR_line_MHz": 9.72}, "Cu2": {"Vzz_1e21_V_per_m2": 3.71, "asymmetry": 0.82, "Vzz_axis": "at 78° to its shortest bond (to Cu)", "isotope": "63Cu", "quadrupole_coupling_size_MHz": 19.7, "highest_NQR_line_MHz": 10.9}, "Al1": {"Vzz_1e21_V_per_m2": -1.55, "asymmetry": 0.89, "isotope": "27Al", "quadrupole_coupling_size_MHz": 5.48, "highest_NQR_line_MHz": 1.48}, "Al2": {"Vzz_1e21_V_per_m2": 2.37, "asymmetry": 0.17, "isotope": "27Al", "quadrupole_coupling_size_MHz": 8.4, "highest_NQR_line_MHz": 2.51}, "Al3": {"Vzz_1e21_V_per_m2": 2.36, "asymmetry": 0.22, "isotope": "27Al", "quadrupole_coupling_size_MHz": 8.37, "highest_NQR_line_MHz": 2.49}}}, "structure": {"cell": {"a": 4.998, "b": 8.406, "c": 8.501}, "sites": [["Hf", "2a", 0, 0, 0], ["Cu", "4h", 0, 0.2649, 0.5], ["Cu", "8k", 0.25, 0.25, 0.25], ["Al", "4g", 0, 0.3436, 0], ["Al", "4i", 0, 0, 0.3438], ["Al", "4j", 0.5, 0, 0.1853]], "relaxed_in": "r²SCAN", "starting_structure": "a calculated one from the Alexandria database"}, "ground_state": {"method": "r²SCAN", "program": "dft", "energy_above_hull_meV_per_atom": 0, "magnetic_order": "none"}, "notes_on_the_results": {"notes": ["By Löwdin's projections, Cu1's d orbitals hold 9.71 electrons, and dxy + dx²−y² − (dxz + dyz)/2 − dz² is +0.02, with z along the axis of Vzz; Cu2's d orbitals hold 9.72 electrons, and dxy + dx²−y² − (dxz + dyz)/2 − dz² is +0.02, with z along the axis of Vzz. These counts move charge from anions to cations, so they compare only between sites with like neighbours, and to about 0.03 electron. A positive imbalance makes Vzz more positive, but uneven p orbitals, which aren't counted, often outweigh it.", "At Hf, Al1, Al2 and Al3, a coarser mesh of k-points may change the gradient by up to a quarter, or by 0.04 × 10²¹ V/m² where it is small.", "Where the asymmetry is near 1, Vzz's sign and axis say little."]}, "run_times": {"this_property": ["r²SCAN single point with electric field gradients, 2 runs (13 atoms): 10 s (500 k-points) and 23 s (1,215 k-points) on 16 vCPUs (AMD EPYC).", "r²SCAN single point (13 atoms, 500 k-points): 14 s on 16 vCPUs (AMD EPYC).", "Together these used 13 vCPU-minutes."]}}